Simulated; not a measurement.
{"fragment": "SiH3", "formula": "SiH3", "covered_by": "Si*, 24 in the cell, or 17.7 a nm²", "face": "Mo₃Si(110)", "about": "Part of a network of reactions for the thermal atomic layer deposition of Mo3Si on itself. The slab was cut from the crystal at rev-vdW-DF2's lattice (a = 4.891 Å), and is 6.7 Å thick, with its lowest 44% of atoms held and Si outermost. In rev-vdW-DF2 it had the lowest surface energy of 15 endings of 5 low-index faces that aren't polar, each in its smallest cell, at chemical potentials midway between those of the film's equilibria with its two neighbouring solids. In rev-vdW-DF2's tests of this slab with Cl, CO and an adatom, a finer k-mesh than the energies' moved an energy of adsorption by up to 0.008 eV (0.5%), a wider cell (where the site was the same) by 0.005 eV (0.3%), and more held layers by 0.05 eV (3.1%), where the percentages are of those energies' mean size.", "method": "Plane-wave PAW DFT in our DFT code. rev-vdW-DF2 made the structures and vibrations, from starts that learned potentials proposed, and r²SCAN+rVV10, optB88-vdW and RPBE are single points on those structures. optB88-vdW is close kin to rev-vdW-DF2, so their agreement shows little. RPBE has no dispersion, so it binds large fragments too weakly, to the slab and to each other. A star marks what is adsorbed. Energies are electronic, with no zero-point energy unless they say so. PET-MAD ran with D3 dispersion. The slab is Mo48Si24, with its lowest 32 atoms held, in a cell of 1.35 nm² by 25 Å, with a dipole correction. Its k-mesh is 2×2 shifted for structures and 3×3 shifted for energies, which are extrapolated from a Gaussian smearing of 0.2 eV. Each energy had a search for lower electronic states. rev-vdW-DF2's also tested for a magnet, and the other methods have spin only where it found one. In a bond or a structure the slab's atoms are marked (s) and the layer's (l), and z is from the slab's highest atom under the layer alone. Atoms count as bonded within 1.22 times the sum of their covalent radii plus 0.1 Å, and hollows of different stacking aren't told apart. Wavenumbers are with the slab held still, so by the reduced mass the stretch of a bond to one of its atoms is too low, by up to about half where that atom is much the lighter. The layer is held still too, so the stretch of a heavy atom's bond to one of its light atoms can be several times too low. The layer serves as the surface. Its atoms stay near their places in the lowest arrangement found in which all touch the slab, and none of the slab's moves by over about 1.8 Å. Each energy is taken against that layer alone. Whatever the equation names is added to the whole layer. Whether such a layer would form, or last at a process's temperature, isn't tested here.", "the_layer_alone_in_rev-vdW-DF2": {"copies_by_their_bonds": {"Si to 1 Si": 7, "Si to 3 Mo and 2 Si": 5, "Si to 2 Mo and 2 Si": 4, "Si to 1 Mo": 3, "Si to 2 Mo and 1 Si": 2, "Si to 3 Mo and 1 Si": 2, "Si to 3 Mo and 3 Si": 1}, "contacts_of_bonding_length_between_copies": {"Si–Si": 40}}, "known_errors": ["Against 9 binding energies of H, O and small molecules on Ru, Rh and Ir, derived from measurements, the mean absolute error was 0.33 eV (29% of the mean size) in rev-vdW-DF2, 0.49 (43%) in r²SCAN+rVV10, 0.33 (29%) in optB88-vdW and 0.29 (25%) in RPBE. In rev-vdW-DF2, all of them were too strong. RPBE's error is mostly that of NH₃ and two alkanes, which it binds too weakly or not at all. In rev-vdW-DF2, 7 differences between them of over 0.2 eV (0.61 on average) were 25% off, and 100% had the right sign. So rev-vdW-DF2 missed our pass mark (0.2 eV and 25%, with differences under 50% off and 85% right in sign). Trends between faces are barely tested. No measured case had a halogen, a precursor or a large ligand, or was on Mo or a compound.", "That check is of clean faces. Among spectators only two values were checked, water's binding among O on Ru and CO's barrier to burning among O on Rh (with 0.44 of a layer, against the measured 0.5), and the mean absolute error was 0.18 eV (20% of the mean size) in rev-vdW-DF2, 0.33 (37%) in r²SCAN+rVV10, 0.18 (21%) in optB88-vdW and 0.27 (30%) in RPBE. These are too few for a pass.", "A lower arrangement may exist. A fragment that is no step's reactant has seldom had such a start.", "Of 161 random states and tops on covered faces, a search twice as long from another seed found one lower by over 0.1 eV for 29 (18%), by 1.12 eV at most, and only a higher one for 25. It found one for 1 of the 2 that had none.", "In 14 random cases with no spin in the narrower cells, VASP's r²SCAN+rVV10 gave the saddles' heights over their two ends within 0.008 eV of this program's on average (1.0% of their mean size), and 0.04 eV at worst."], "search": "The learned potential PET-MAD relaxed 32 starts, and then 16 changes to the lowest. Another learned potential relaxed the lowest again, with more starts. DFT relaxed 3 of the proposed structures.", "reaction": "SiH4(g) → SiH3* + 0.5 H2(g)", "its_energy_eV": {"covered": {"rev-vdW-DF2": -0.54, "r²SCAN+rVV10": -0.65, "optB88-vdW": -0.53, "RPBE": -0.19, "range": "0.46 eV, 96% of their mean size (0.12 eV without RPBE)", "signs": "agree"}, "clean": {"rev-vdW-DF2": -1.18, "r²SCAN+rVV10": -1.31, "optB88-vdW": -0.98, "RPBE": -0.67}}, "rise_from_the_clean_face_eV": {"rev-vdW-DF2": 0.64, "r²SCAN+rVV10": 0.67, "optB88-vdW": 0.45, "RPBE": 0.49, "range": "0.22 eV, 39% of their mean size (0.22 eV without RPBE)", "signs": "agree"}, "in_rev-vdW-DF2": {"bonded": "Si to 1 Si", "bonded_on_the_clean_face": "Si to 2 Mo and 2 Si; H to 1 Mo (×2)", "bonds_to_the_slab_Å": {"Si1–Si(l)": [2.36]}, "own_bonds_Å": {"Si1–H2": 1.49, "Si1–H3": 1.5, "Si1–H4": 1.49}, "bader_charge_e": 0.12, "bader_charges_e": {"Si1": 2.05, "H2": -0.64, "H3": -0.64, "H4": -0.65}, "work_function_eV": {"the_layer_alone": 4.65, "with_it": 4.54}, "wavenumbers_cm-1": "59 87 180 278 459 472 816 883 904 2111 2150 2167", "structure_Å": "Si1 0.00 0.00 4.70; H2 0.53 1.35 5.05; H3 -1.20 -0.30 5.55; H4 1.03 -1.05 4.93; Si(l) -0.87 -0.09 2.50"}, "run_times": ["a search for a fragment's layers with the learned potential PET-MAD (104 atoms): 2,033 s on 16 vCPUs (AMD EPYC).", "anneals by molecular dynamics, and relaxations with a learned potential, and not DFT (96 atoms): 96 s on one shared H100.", "relaxations with a learned potential, and not DFT, 2 runs (96 to 100 atoms): 3 to 10 s each on one shared H100.", "rev-vdW-DF2 relaxation of a slab in our DFT code, 8 runs (96 to 100 atoms): 106 to 278 s each on 16 vCPUs (AMD EPYC, Intel Xeon).", "rev-vdW-DF2 single point on a slab in our DFT code, with a search for lower electronic states, 4 runs (96 to 100 atoms): 51 to 782 s each on 16 vCPUs (AMD EPYC, Intel Xeon).", "a search for a fragment's poses with the learned potential PET-MAD (100 atoms): 152 s on 16 vCPUs (AMD EPYC).", "r²SCAN+rVV10 single point on a slab in our DFT code, with a search for lower electronic states, 2 runs (96 to 100 atoms): 202 to 280 s each on 16 vCPUs (AMD EPYC).", "optB88-vdW single point on a slab in our DFT code, with a search for lower electronic states, 2 runs (96 to 100 atoms): 88 to 125 s each on 16 vCPUs (AMD EPYC, Intel Xeon).", "RPBE single point on a slab in our DFT code, with a search for lower electronic states, 2 runs (96 to 100 atoms): 63 to 165 s each on 16 vCPUs (Intel Xeon).", "rev-vdW-DF2 force constants of an adsorbate by finite differences in our DFT code (100 atoms): 497 s on 16 vCPUs (Intel Xeon)."]}